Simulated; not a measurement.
{"formula": "Ta4Nb3", "space_group": "R-3m", "property": "relaxed structure and formation energy", "method": {"name": "r²SCAN", "program": "dft", "known_error": "On alloys and other crystals with few anions or none in our tests, it missed measured formation enthalpies by 0.05 eV per atom and volumes by 1.5% on average. Its competing phases and elements may have used any of our builds. Put on one zero, their energies agreed within 0.13 meV per atom in nine of ten, but about one magnetic run in fifty ended in another state."}, "notes": ["A learned potential took the relaxation's first steps, and DFT finished it. No distortion of lower symmetry was looked for, except any that an order of spins or orbitals brings, so the crystal may be unstable against one.", "The values with spin–orbit coupling rest on a further run, with no atom moved. All the others leave it out.", "The hull is built from a list of measured and predicted phases of these elements, in the same method. Most of those were relaxed by a learned potential and then loosely by DFT, which in a few left the potential's cell as it was.", "In our tests the cohesive energies of 22 transition metals missed by 0.4 eV per atom on average, and a compound carries its elements' errors in proportion.", "The states at the Fermi level are averaged over about 0.1 eV.", "A label such as Ta1 counts that element's sites, in the structure's order.", "The formation energy is relative to bcc Ta and bcc Nb.", "Our list of phases has no other structure of this formula, so none was compared."], "values": {"formation_energy_eV_per_atom": 0.003, "energy_above_hull_meV_per_atom": 9, "cohesive_energy_eV_per_atom": 7.3, "band_gap_eV": 0.0, "states_at_fermi_level_per_eV_per_atom": 1.26, "unenhanced_sommerfeld_coefficient_mJ_per_K2_per_mol_of_atoms": 2.97, "density_g_per_cm3": 13.19, "volume_Å3_per_atom": 18.02, "magnetic_order": "none", "formation_energy_with_spin_orbit_eV_per_atom": -0.001, "band_gap_with_spin_orbit_eV": 0.0, "states_at_fermi_level_with_spin_orbit_per_eV_per_atom": 1.28, "dimensions_of_bonding": 3, "is_polar": false, "nearest_neighbours_Å": {"Nb–Nb": 2.81, "Ta–Nb": 2.83}, "neighbours": {"Ta1": "7 Nb (1 at 2.83, 3 at 2.85 and 3 at 3.31 Å) and 7 Ta (1 at 2.87, 3 at 2.88 and 3 at 3.29 Å)", "Ta2": "7 Nb at 2.87 Å and 7 Ta (1 at 2.87, 3 at 3.29 and 3 at 3.31 Å)", "Nb1": "8 Ta (2 at 2.83 and 6 at 2.87 Å) and 6 Nb at 3.32 Å", "Nb2": "4 Nb (1 at 2.81 and 3 at 3.32 Å) and 10 Ta (3 at 2.85, 4 at 2.87 and 3 at 3.31 Å)"}, "lowest_mixture_of_other_formulas": [{"formula": "Ta2Nb3", "space_group": "C2/m", "share_of_atoms": 0.714, "formation_energy_eV_per_atom": -0.005, "structure_is_by_analogy": true}, {"formula": "Ta", "space_group": "P-42_1m", "share_of_atoms": 0.286, "formation_energy_eV_per_atom": -0.01, "lies_below_the_elements_reference": true, "structure_is_from": "the Materials Project"}], "energy_above_that_mixture_meV_per_atom": 9}, "structure": {"cell": {"a": 4.681, "c": 19.95}, "sites": [["Ta", "6c", 0, 0, 0.1417], ["Ta", "6c", 0, 0, 0.2855], ["Nb", "3a", 0, 0, 0], ["Nb", "6c", 0, 0, 0.4296]], "relaxed_in": "r²SCAN", "before_relaxation": {"source": "a calculated one from the Alexandria database", "space_group": "R-3m", "cell": {"a": 4.702, "c": 19.995}, "sites": [["Ta", "6c", 0, 0, 0.1418], ["Ta", "6c", 0, 0, 0.2857], ["Nb", "3a", 0, 0, 0], ["Nb", "6c", 0, 0, 0.4295]]}}, "notes_on_the_results": {"notes": ["The relaxed crystal is itself among the listed phases, one from Alexandria.", "No lower state came from starting with parallel or opposed spins."]}, "run_times": {"relaxation_and_ground_state": ["The learned potential PET-MAD, first guess at the structure, which DFT may not use (7 atoms): 12 s on 4 vCPUs (Intel Xeon).", "r²SCAN single point, 19 runs: from 10 s (7 atoms, 256 k-points, light settings) to 50 s (7 atoms, 256 k-points, spin-polarised, light settings) on 4 vCPUs (Intel Xeon), summing to 6.7 min.", "r²SCAN single point (14 atoms, 128 k-points, spin-polarised, light settings): 24 s on 16 vCPUs (Intel Xeon).", "r²SCAN relaxation (7 atoms, 320 k-points, 4 steps): 12 s on 4 vCPUs (Intel Xeon).", "r²SCAN relaxation (7 atoms, 864 k-points, 6 steps): 7 s on 16 vCPUs (AMD EPYC).", "r²SCAN single point with band energies (7 atoms, 392 k-points, bands at 168 k-points): 39 s on 4 vCPUs (Intel Xeon).", "r²SCAN single point with density of states (7 atoms, 196 k-points, 1,568-point k-mesh for the density of states): 24 s on 4 vCPUs (Intel Xeon).", "r²SCAN+SOC single point with density of states (7 atoms, 196 k-points, 1,568-point k-mesh for the density of states): 34 s on 16 vCPUs (Intel Xeon).", "Together these used 50 vCPU-minutes."]}}